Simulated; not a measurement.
{"formula": "Ti3SiN2", "space_group": "P6_3/mmc", "property": "dilute substitutional solute", "of": {"solute": "Al"}, "method": {"name": "r²SCAN supercell, relaxed in a fixed cell and corrected for its strain", "program": "dft", "known_error": "In pure non-magnetic metals, plain r²SCAN missed 22 measured heats of solution by 0.13 eV on average and up to 0.5, 32 changes of volume by 0.6 Å³ and up to 3.8, with transition metals' the worst, and 18 bindings with a vacancy by 0.07 eV and up to 0.2, and all three heats at saturation were 0.3 to 0.7 eV too high; no compound was checked."}, "notes": ["One atom of Al took the place of one of Si or Ti or N in a supercell of 108 atoms that repeats every 8.9 Å, and the atoms were relaxed in the fixed cell. Each of four unlike sites was calculated.", "An element's sites are numbered in the order in which the structure lists them."], "structure": {"cell": {"a": 2.97, "c": 17.755}, "sites": [["Ti", "2a", 0, 0, 0], ["Ti", "4f", "1/3", "2/3", 0.1366], ["Si", "2b", 0, 0, 0.25], ["N", "4f", "1/3", "2/3", 0.569]], "relaxed_in": "r²SCAN", "starting_structure": "a calculated one from the Open Quantum Materials Database"}, "values": {"replaces": "Si", "heat_of_solution_from_its_element_eV": -0.47, "chemical_potential_of_the_replaced_atom_for_that_heat_from_its_element_eV": -0.39, "heat_of_solution_at_saturation_eV": 0.11, "change_of_volume_Å3_per_solute_atom": 2.7}, "ground_state": {"method": "r²SCAN", "program": "dft", "energy_above_hull_meV_per_atom": 42, "magnetic_order": "none"}, "notes_on_the_results": {"notes": ["Its heat of solution on Si is −0.47 eV, counted from fcc Al (space group Fm-3m), so dissolving it gives off heat. By these energies the host lies above a mixture of other phases, and so can't grow in equilibrium. The conditions that those would set stand in for its growth, and of them the one that favours the solute most is taken, with a chemical potential, counted from the element at 0 K, of −0.39 eV for Si, in equilibrium with solid TiN from the Materials Project, solid TiSi from the Materials Project and solid Ti₅Si₃N (structure by analogy). The heat would be 0.26 eV on Ti1, 0.66 eV on Ti2 and 5.51 eV on N, in the growth that favours each. So those differences needn't be site preferences. The Al prefers the site of Si to that of Ti1 by 1.07 eV where the host is grown poorest in Si or N, and the site of Si to that of Ti1 by 0.39 eV where it is poorest in Ti. At saturation the heat on Si is 0.11 eV, with chemical potentials, counted from the elements at 0 K, of −0.58 eV for Al and −0.39 eV for Si, in equilibrium with solid TiN from the Materials Project, solid TiSi from the Materials Project, solid AlN from the Materials Project and solid Ti₅Si₃N (structure by analogy). That heat depends on how stable solid Ti₅Si₃N really is, for which only a predicted structure was used. The higher the heat at saturation, the less dissolves. The host lies 42 meV per atom above its competing phases of other formulas, and is taken as level with them for the chemical potentials, which is a convention: setting them by the host and some of those phases could move a heat by many times that much.", "With the Al on Si, relaxing moves the nearest atoms: 6 Ti by 0.05 Å outwards; 6 Si by 0.06 Å inwards. The Al stays on the site, and as nearest neighbours has 6 Ti at 2.70 Å and 6 Si at 2.91 Å. By the cell's stress and the host's bulk modulus, each atom of Al would swell the crystal by 2.7 Å³, or 24% of a mean atom's volume. This state has no moments, and no run started with one on the solute.", "On Ti1 the Al would change the volume by −2.4 Å³, and has 6 N at 2.04 Å. On Ti2 it would change the volume by −0.4 Å³, and has 3 N at 1.97 Å. On N it would change the volume by +14.6 Å³, and has 6 Ti at 2.27 to 2.38 Å.", "No site between the atoms was calculated. Each cell was relaxed again after the Al had been pushed 0.3 Å off its place, so that no symmetry could hold it. That gained no more than 0.02 eV. A lower form may still have been missed. Zero-point motion and the entropy of vibrations are left out."]}, "run_times": {"this_property": ["Choice of a supercell: 1 s on 16 vCPUs (AMD EPYC).", "r²SCAN single point, 11 runs: from 7 s (12 atoms, 1,764 k-points) to 5.5 min (108 atoms, 196 k-points) on 16 vCPUs (Intel Xeon), summing to 24 min.", "r²SCAN relaxation in a fixed cell, 12 runs (108 atoms, 18 k-points): from 37 s (4 steps) to 3.0 min (6 steps) on 16 vCPUs, summing to 18 min.", "Together these used 11 vCPU-hours.", "Its runs, timed or not, include those on the perfect crystal, but not any shared ones behind its elements' energies and its competing phases."]}}